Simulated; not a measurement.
{"formula": "Rb2Se3", "space_group": "Cmc2_1", "property": "second-order optical susceptibility", "method": {"name": "r²SCAN perturbation theory to third order, for the electrons at low frequency with the ions held, on the structure from r²SCAN+rVV10", "program": "The DFT code, with our own scripts for the figures over directions", "known_error": "In our tests on CdTe, ZnGeP₂, GaAs and ZnO, whose gaps in r²SCAN are under 1.5 eV, the largest entries were 1.2, 1.2, 1.35 and 3.2 times those measured with infrared light (ZnO's by Zu et al., arXiv:2304.14532), and a smaller entry was far rougher."}, "notes": ["The response has local fields but no excitons, and keeps r²SCAN's own gap, which is about 1.0 eV on its k-mesh, though a mesh can miss the band edges.", "d is half of χ⁽²⁾, in Voigt's notation with x, y and z along a, b and c. Symmetry, and Kleinman's at low frequency, gives the entries that aren't listed, and all change sign in the inverted crystal.", "A powder's d is Kurtz and Perry's root mean square over orientations, which ignores phase matching. The largest d is a size, without its sign.", "A direction in square brackets is a lattice vector's."], "caution": "The crystal's structure or ground state is in some doubt; see the notes after the results.", "structure": {"cell": {"a": 7.766, "b": 10.853, "c": 7.838}, "sites": [["Rb", "4a", 0, 0.0802, 0], ["Rb", "4a", 0, 0.402, 0.2209], ["Se", "4a", 0, 0.2893, 0.6699], ["Se", "8b", 0.2411, 0.3377, 0.8473]], "relaxed_in": "r²SCAN+rVV10", "starting_structure": "a measured one from the Crystallography Open Database"}, "values": {"powder_d_pm_per_V": 167, "largest_d_with_pump_and_harmonic_polarised_alike_pm_per_V": 277, "light_polarised_for_that_d": "along [101]", "d_pm_per_V": {"d31": -196, "d33": -195, "d32": -6.2}, "refractive_indices_for_light_polarised": {"along a": 2.575, "along b": 1.867, "along c": 2.265}, "miller_ratio_pm_per_V": 2.463}, "ground_state": {"method": "r²SCAN+rVV10", "program": "dft", "energy_above_hull_meV_per_atom": 0, "magnetic_order": "none"}, "notes_on_the_results": {"notes": ["Miller's ratio is the powder's d over the cube of the mean linear susceptibility. The run bounds its own numerical error at 0.02 pm/V in an entry of d.", "The remaining notes are on the crystal's structure and ground state.", "At its size, the gap in r²SCAN+rVV10 is typically 20 to 40% too narrow, by our tests, and can be under half the real one."]}, "run_times": {"this_property": ["r²SCAN DFPT Raman tensors and χ⁽²⁾ with their ground state (10 atoms, 48 k-points, 294-point k-mesh for the density and further k-points of its own for the field's response): 7.8 min on 16 vCPUs (AMD EPYC)."]}}